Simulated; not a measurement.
{"formula": "Mg4Ag2Au", "space_group": "R-3m", "property": "plasma frequency and Fermi velocity", "method": {"name": "r²SCAN", "program": "The DFT code and BoltzTraP2 26.3.1", "known_error": "In our tests on 28 metals, its plasma frequencies missed the measured ones by 13% in the median and were mostly too high, most of all in the magnets Fe and FeSn, at 1.7 and 2.6 times the measured."}, "notes": ["BoltzTraP2 interpolated the bands from 396 irreducible k-points. The sums over the Fermi surface are at 300 K, without spin–orbit coupling. The plasma frequency is Drude's, unscreened. All electrons are taken to have one mean free path λ, which isn't calculated. Correlations that make electrons heavier are left out."], "structure": {"cell": {"a": 4.623, "c": 22.241}, "sites": [["Mg", "6c", 0, 0, 0.1272], ["Mg", "6c", 0, 0, 0.3774], ["Ag", "6c", 0, 0, 0.2524], ["Au", "3a", 0, 0, 0]], "relaxed_in": "r²SCAN", "starting_structure": "a calculated one from the Alexandria database"}, "values": {"plasma_frequency_eV": 5.77, "rms_fermi_velocity_1e5_m_per_s": 10.1, "resistivity_times_mean_free_path_1e-16_ohm_m2": 15.7, "lowest_plasma_frequency_eV": 4.21, "highest_plasma_frequency_eV": 6.41, "resistivity_times_mean_free_path_along_best_axis_1e-16_ohm_m2": 12.9, "resistivity_times_mean_free_path_along_worst_axis_1e-16_ohm_m2": 27.6}, "ground_state": {"method": "r²SCAN", "program": "dft", "energy_above_hull_meV_per_atom": 75, "magnetic_order": "none"}, "notes_on_the_results": {"notes": ["The plasma frequency is 6.41 eV in the ab plane and 4.21 along c, with a root mean square of 5.77. On their own k-mesh, these sums have 0.24 states per eV and atom at the Fermi level.", "The resistivity times λ is 12.9 × 10⁻¹⁶ Ω m² in the ab plane and 27.6 along c, with a harmonic mean of 15.7."]}, "run_times": {"this_property": ["r²SCAN single point with band energies, 2 runs (7 atoms, 392 k-points): 10 s (bands at 58 k-points) and 22 s (bands at 168 k-points) on 4 vCPUs (AMD EPYC).", "r²SCAN single point with band energies, 3 runs (7 atoms, 392 k-points): from 7 s (bands at 396 k-points) to 11 s (bands at 320 k-points) on 16 vCPUs (AMD EPYC), summing to 28 s.", "BoltzTraP2, band interpolation and Boltzmann transport, 3 runs (7 atoms, 5 bands): from 9 s (58 irreducible k-points) to 14 s (396 irreducible k-points) on 4 vCPUs (AMD EPYC), summing to 33 s.", "Together these used 12 vCPU-minutes."]}}